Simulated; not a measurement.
{"material": "amorphous SiO₂/largely crystalline HfO₂ with an oxide layer of 75% Ti and 25% Pr", "family": "dipole layers between amorphous silica and largely crystalline hafnia", "design": {"dopant": "Ti", "codopant": "Pr", "share": 25}, "added_cations_1e14_per_cm2": {"Pr": 1.81, "Ti": 5.44}, "method": "Learned potentials made this structure. NEP89 quenched the two films, and PET-MAD relaxed them, and then, with every mass set to 25 u, melted the middle of the stack at 5000 K, held it at 3200 K for 4.5 ps, cooled it to 1400 K in 9 ps and then to 100 K, and relaxed it. r²SCAN in our DFT code at 500 eV (PAW, Γ point, dipole correction) then relaxed it for up to 12 steps, towards 0.12 eV/Å. Atoms tagged 0 stayed where the potentials put them, and those tagged 2 moved as one body. The undoped stacks' and crystalline oxides' values were calculated beforehand in our DFT code, with the same PAW files. A threshold shift is the vacuum step of a blank, which is the same stack with a layer of HfO₂, less this stack's. The learned potential is poor for open 4f shells, so it melted La in place of Pr, and only the DFT relaxation tells the two apart. There Pr is trivalent, with its 4f electrons held in the core, so their levels are left out of the gap.", "check_against_measurements": "This method missed its check: for six elements, differences between mean shifts were 0.32 V off, where 0.25 was allowed and predicting no change gives 0.44. That supports a large change's direction, and not its size. The other quantities are unchecked. No measured shift was compared for Pr. Measured with Ti alone, in other stacks: about +0.25 V for 1 nm of its oxide (Maeng et al., Applied Physics Letters 96, 082905, 2010).", "limits": "There is no silicon channel, gate metal or fixed charge, and the layer was put at the interface by hand. The potentials have no explicit long-range electrostatics. PET-MAD's energies favour large dipoles more than r²SCAN's do, so it probably exaggerates differences between layers. The slab's free faces can set its gap. The melt's height is fixed by an assumed volume for each oxide, which the added thickness mostly repeats.", "note": "This is one small glass. Its step scatters from glass to glass by 0.6 to 1.2 V, depending on the layer, so only the mean of many is a prediction. A state's shares are as our DFT code divides it among the atoms, and another division would give other shares.", "caution": "Some of these results are doubtful; see the notes after them.", "zero_of_the_shifts": "The blank only adds HfO₂ to HfO₂, which should shift nothing, yet its vacuum step lies 0.26 ± 0.05 V from that of the stack with no layer, for an unknown cause. So the zero of these shifts is unsure by about that much, and those from the blank were mostly more negative than the measured ones. This layer's mean shift is negative from the blank and positive from the stack with no layer, so the calculation doesn't show which way it moves a threshold.", "threshold_shift_of_all_cells_V": {"mean": -0.144, "standard_error": 0.068, "cells": 127, "mean_from_the_stack_with_no_layer": 0.122}, "r2SCAN": {"vacuum_step_hafnia_less_silica_eV": -2.005, "slab_gap_eV": 2.661, "highest_filled_state_shares": {"O": 0.95, "Si": 0.05, "Hf": 0.0, "Ti": 0.0, "Pr": 0.0}, "lowest_empty_state_shares": {"O": 0.19, "Si": 0.0, "Hf": 0.04, "Ti": 0.77, "Pr": 0.0}, "threshold_shift_V": 0.951, "largest_force_left_eV_per_angstrom": 0.119, "dopants": {"Pr": {"effective_coordination_number": 5.12, "oxygen_bond_angstrom": 2.418, "share_of_its_oxygens_on_Si": 0.62, "share_of_its_oxygens_on_Hf": 0.38}, "Ti": {"effective_coordination_number": 4.19, "oxygen_bond_angstrom": 1.857, "share_of_its_oxygens_on_Si": 0.36, "share_of_its_oxygens_on_Hf": 0.45}}, "Si_O_Si_bridges": 41, "oxygens_on_one_Si": 13, "O_O_bonds": 0}, "structure_from_the_learned_potentials": {"cell_angstrom": [10.5, 10.5, 29.0], "elements": "O Si O O O Si Si Si Si O O Si O O Si O O Si O O O Si O O O O O Si Si Si O O O O O Si O Si O Si O O O Si Si O O O Si Si O O Si O Si O O O O O O Si O O Si O O O O O O Si Hf O O Hf O Hf O Hf O O Hf O Hf O O O O O Hf Hf Hf O O Hf O O O Hf O Hf O Hf O O O O Hf Hf Hf Hf O Hf O O O Hf O O O O O Hf O Hf O O O O Hf O O O O Hf O O O O O Hf O O O Ti O O Pr O Pr O O O Ti O O Ti O O Ti O O O Ti Ti O", "tags": "00010110100001111010110111100011010001011100000110011110100001100101011122221121112222111111222122112222111122111222211221212211111221112122221111111111111111111111111", "positions_angstrom": [[9.705, 2.914, 5.232], [5.353, 4.503, 6.642], [2.316, 9.972, 5.756], [6.27, 3.076, 10.348], [0.91, 6.389, 7.572], [8.61, 5.136, 13.251], [4.957, 8.463, 13.74], [0.956, 6.766, 5.973], [1.187, 8.475, 10.873], [6.154, 0.969, 7.838], [7.594, 1.298, 5.67], [10.492, 2.656, 8.382], [0.578, 3.699, 7.286], [5.877, 5.559, 10.533], [6.424, 6.718, 11.544], [1.566, 7.229, 9.97], [1.813, 9.838, 10.224], [9.18, 1.547, 6.008], [4.483, 1.008, 10.224], [6.654, 5.392, 6.263], [1.077, 4.192, 11.754], [1.898, 9.123, 13.753], [1.204, 1.643, 8.76], [1.287, 8.036, 14.799], [3.156, 5.388, 16.431], [6.161, 9.561, 13.914], [8.97, 4.089, 12.054], [7.882, 5.614, 7.269], [3.874, 9.891, 6.293], [2.011, 6.292, 8.758], [9.97, 6.028, 13.571], [5.8, 9.212, 8.922], [5.508, 2.968, 6.126], [1.778, 8.301, 12.354], [10.183, 0.298, 5.659], [0.75, 9.684, 6.222], [4.953, 0.424, 5.59], [7.139, 8.301, 8.97], [9.308, 1.839, 7.607], [2.519, 4.603, 11.069], [9.995, 0.414, 9.967], [3.41, 2.115, 15.474], [0.666, 5.363, 5.15], [6.073, 1.426, 6.272], [3.725, 6.947, 6.455], [9.153, 5.271, 6.424], [5.13, 4.514, 8.264], [2.268, 4.859, 9.476], [10.237, 3.348, 11.391], [10.303, 4.247, 5.965], [4.221, 5.457, 5.998], [10.016, 3.294, 9.793], [0.877, 0.135, 9.168], [8.035, 10.134, 11.588], [6.299, 4.423, 9.429], [3.804, 10.355, 7.857], [10.464, 1.912, 12.126], [2.442, 7.147, 5.519], [4.506, 8.368, 6.218], [0.769, 9.697, 7.855], [0.193, 8.203, 5.756], [9.05, 9.693, 10.403], [10.096, 0.979, 16.856], [7.91, 7.113, 7.919], [4.909, 0.551, 8.807], [10.072, 8.55, 10.954], [7.689, 4.542, 8.49], [3.513, 3.334, 11.261], [3.37, 6.848, 8.052], [3.012, 5.793, 11.994], [8.382, 9.335, 8.995], [0.01, 1.28, 13.603], [0.891, 6.563, 23.412], [0.882, 2.561, 21.844], [0.891, 5.086, 22.028], [4.389, 1.309, 23.424], [6.522, 1.655, 18.79], [0.625, 7.482, 19.654], [2.64, 5.412, 23.844], [2.654, 9.854, 18.42], [4.691, 7.453, 14.984], [9.605, 8.952, 20.21], [6.138, 3.972, 22.318], [6.141, 0.161, 23.85], [0.887, 1.306, 23.423], [7.887, 10.339, 22.029], [9.376, 1.517, 19.52], [2.683, 3.502, 20.086], [10.211, 6.13, 16.352], [4.148, 0.64, 19.06], [1.478, 1.746, 16.374], [4.648, 7.524, 19.847], [7.889, 6.562, 23.414], [4.385, 7.81, 21.836], [0.889, 10.341, 22.022], [8.342, 5.922, 17.117], [2.638, 2.603, 23.798], [7.884, 2.562, 21.838], [1.307, 0.769, 19.142], [7.937, 3.003, 19.584], [6.141, 7.852, 23.792], [7.888, 1.31, 23.422], [4.39, 10.337, 22.035], [2.639, 3.97, 22.322], [5.982, 5.094, 16.396], [1.35, 3.25, 17.765], [4.135, 4.442, 14.272], [6.302, 6.607, 20.272], [6.138, 9.224, 22.32], [9.638, 9.227, 22.308], [4.587, 2.567, 19.579], [9.834, 10.355, 18.506], [6.033, 9.168, 20.097], [4.389, 6.557, 23.419], [2.632, 7.855, 23.789], [9.631, 2.606, 23.8], [7.884, 7.812, 21.829], [5.018, 6.744, 16.826], [0.482, 2.375, 14.717], [9.64, 5.417, 23.842], [4.388, 5.086, 22.029], [7.411, 6.071, 12.668], [9.639, 7.857, 23.779], [0.769, 2.66, 19.688], [4.385, 2.558, 21.839], [2.637, 9.223, 22.314], [3.549, 9.408, 13.817], [7.928, 9.655, 18.282], [9.224, 6.721, 18.876], [5.95, 2.503, 15.391], [7.724, 7.868, 19.656], [9.64, 0.162, 23.84], [6.139, 5.41, 23.842], [0.776, 8.827, 18.196], [9.716, 3.898, 20.216], [5.951, 10.295, 18.218], [2.634, 0.16, 23.843], [6.129, 3.733, 20.216], [7.888, 5.089, 22.026], [0.891, 7.811, 21.825], [6.136, 2.603, 23.793], [9.637, 3.974, 22.323], [4.128, 6.034, 18.633], [5.11, 1.54, 13.046], [8.276, 4.328, 14.613], [9.816, 7.26, 14.949], [8.113, 7.116, 15.516], [2.608, 8.537, 20.096], [2.239, 5.745, 14.038], [9.123, 8.752, 13.82], [8.28, 2.509, 15.854], [7.227, 7.644, 10.492], [6.766, 7.219, 17.816], [8.238, 3.939, 17.798], [4.952, 2.32, 11.424], [2.318, 10.498, 16.61], [8.935, 0.925, 14.011], [4.849, 1.122, 14.9], [1.069, 0.035, 13.707], [5.307, 7.599, 12.385], [7.953, 9.902, 13.373], [4.415, 8.639, 18.023], [5.532, 0.122, 16.318], [1.511, 5.836, 19.04], [4.64, 3.866, 15.804], [2.726, 4.8, 18.141], [4.123, 3.419, 17.864]]}, "structure_after_r2SCAN": {"cell_angstrom": [10.5, 10.5, 29.0], "elements": "O Si O O O Si Si Si Si O O Si O O Si O O Si O O O Si O O O O O Si Si Si O O O O O Si O Si O Si O O O Si Si O O O Si Si O O Si O Si O O O O O O Si O O Si O O O O O O Si Hf O O Hf O Hf O Hf O O Hf O Hf O O O O O Hf Hf Hf O O Hf O O O Hf O Hf O Hf O O O O Hf Hf Hf Hf O Hf O O O Hf O O O O O Hf O Hf O O O O Hf O O O O Hf O O O O O Hf O O O Ti O O Pr O Pr O O O Ti O O Ti O O Ti O O O Ti Ti O", "tags": "00010110100001111010110111100011010001011100000110011110100001100101011122221121112222111111222122112222111122111222211221212211111221112122221111111111111111111111111", "positions_angstrom": [[9.705, 2.914, 5.232], [5.353, 4.503, 6.642], [2.316, 9.972, 5.756], [6.295, 3.073, 10.309], [0.91, 6.389, 7.572], [8.774, 5.322, 13.247], [5.051, 8.558, 13.578], [0.956, 6.766, 5.973], [1.208, 8.491, 10.841], [6.154, 0.969, 7.838], [7.594, 1.298, 5.67], [10.492, 2.656, 8.382], [0.578, 3.699, 7.286], [5.969, 5.569, 10.524], [6.522, 6.759, 11.484], [1.553, 7.214, 9.974], [1.838, 9.851, 10.202], [9.18, 1.547, 6.008], [4.476, 0.996, 10.226], [6.654, 5.392, 6.263], [1.142, 4.363, 11.73], [2.039, 9.281, 13.658], [1.204, 1.643, 8.76], [1.476, 8.217, 14.746], [3.205, 5.513, 16.179], [6.325, 9.536, 13.823], [9.102, 4.106, 12.199], [7.882, 5.614, 7.269], [3.874, 9.891, 6.293], [2.011, 6.292, 8.758], [10.137, 6.231, 13.443], [5.822, 9.221, 8.915], [5.508, 2.968, 6.126], [1.842, 8.355, 12.321], [10.183, 0.298, 5.659], [0.75, 9.684, 6.222], [4.953, 0.424, 5.59], [7.169, 8.325, 8.923], [9.308, 1.839, 7.607], [2.598, 4.648, 10.998], [10.007, 0.43, 9.953], [3.465, 2.256, 15.319], [0.666, 5.363, 5.15], [6.073, 1.426, 6.272], [3.725, 6.947, 6.455], [9.153, 5.271, 6.424], [5.13, 4.514, 8.264], [2.288, 4.841, 9.414], [10.339, 3.458, 11.368], [10.303, 4.247, 5.965], [4.221, 5.457, 5.998], [10.047, 3.376, 9.78], [0.885, 0.138, 9.158], [8.03, 10.17, 11.494], [6.311, 4.431, 9.409], [3.804, 10.355, 7.857], [10.67, 1.992, 11.982], [2.442, 7.147, 5.519], [4.506, 8.368, 6.218], [0.769, 9.697, 7.855], [0.193, 8.203, 5.756], [9.065, 9.695, 10.336], [10.105, 1.094, 16.609], [7.91, 7.113, 7.919], [4.909, 0.551, 8.807], [10.094, 8.568, 10.911], [7.689, 4.542, 8.49], [3.51, 3.323, 11.231], [3.37, 6.848, 8.052], [3.18, 5.882, 11.79], [8.413, 9.361, 8.917], [0.121, 1.4, 13.468], [0.92, 6.681, 23.146], [0.911, 2.679, 21.578], [0.919, 5.204, 21.763], [4.417, 1.427, 23.159], [6.564, 1.773, 18.541], [0.643, 7.605, 19.384], [2.669, 5.53, 23.579], [2.702, 9.965, 18.153], [4.644, 7.531, 14.769], [9.635, 9.071, 19.948], [6.167, 4.09, 22.052], [6.169, 0.279, 23.585], [0.916, 1.424, 23.158], [7.915, 10.457, 21.764], [9.429, 1.638, 19.283], [2.72, 3.627, 19.845], [10.354, 6.324, 16.185], [4.184, 0.76, 18.82], [1.534, 1.849, 16.205], [4.674, 7.644, 19.6], [7.918, 6.68, 23.149], [4.414, 7.928, 21.571], [0.917, 10.459, 21.757], [8.432, 6.005, 16.756], [2.666, 2.721, 23.533], [7.913, 2.68, 21.573], [1.368, 0.949, 18.768], [7.976, 3.122, 19.325], [6.17, 7.97, 23.526], [7.917, 1.428, 23.157], [4.418, 10.455, 21.77], [2.667, 4.088, 22.057], [6.03, 5.232, 16.121], [1.381, 3.419, 17.52], [4.191, 4.518, 14.036], [6.328, 6.723, 20.002], [6.167, 9.342, 22.054], [9.666, 9.345, 22.043], [4.625, 2.691, 19.328], [9.862, 10.477, 18.26], [6.072, 9.269, 19.841], [4.418, 6.675, 23.154], [2.661, 7.973, 23.524], [9.66, 2.724, 23.535], [7.913, 7.93, 21.564], [5.078, 6.865, 16.612], [0.536, 2.528, 14.574], [9.668, 5.535, 23.577], [4.417, 5.204, 21.764], [7.536, 6.161, 12.619], [9.668, 7.975, 23.514], [0.804, 2.806, 19.427], [4.414, 2.676, 21.574], [2.666, 9.341, 22.049], [3.686, 9.57, 13.624], [7.972, 9.769, 18.023], [9.277, 6.805, 18.626], [6.033, 2.616, 15.247], [7.771, 7.941, 19.361], [9.669, 0.28, 23.574], [6.168, 5.528, 23.577], [0.811, 8.964, 17.94], [9.75, 4.027, 19.959], [6.001, 10.416, 18.013], [2.663, 0.278, 23.578], [6.165, 3.852, 19.957], [7.917, 5.207, 21.761], [0.92, 7.929, 21.56], [6.164, 2.721, 23.528], [9.666, 4.092, 22.058], [4.183, 6.148, 18.377], [5.271, 1.554, 12.953], [8.461, 4.707, 14.734], [10.021, 7.499, 14.825], [8.294, 7.406, 15.326], [2.639, 8.676, 19.844], [2.359, 5.977, 13.832], [9.385, 8.975, 13.651], [8.37, 2.626, 15.636], [7.328, 7.672, 10.437], [6.851, 7.304, 17.53], [8.308, 4.014, 17.544], [4.978, 2.344, 11.362], [2.405, 10.595, 16.336], [9.028, 1.086, 13.819], [4.898, 1.242, 14.772], [1.206, 0.184, 13.608], [5.385, 7.66, 12.257], [8.072, 9.998, 13.272], [4.464, 8.751, 17.776], [5.586, 0.198, 16.115], [1.581, 5.983, 18.806], [4.695, 3.995, 15.579], [2.763, 4.939, 17.88], [4.169, 3.557, 17.629]]}, "notes_on_the_results": {"known_limit": "Where our DFT code holds a lanthanide's 4f shell in the core, it uses pslibrary's PAW files with an added f projector. That projector was set by agreement with VASP, so a repeat in VASP isn't wholly independent. "}, "run_times": ["melt and quench of 2 cells with the learned potential PET-MAD, 64 runs (167 atoms): 2,218 to 6,392 s each on 4 vCPUs (AMD EPYC, Intel Xeon).", "r²SCAN relaxation in our DFT code, 128 runs (167 atoms): 130 to 1,013 s each on 16 vCPUs (AMD EPYC, Intel Xeon).", "HSE06 single point in our DFT code, 4 runs (167 atoms): 500 to 757 s each on 16 vCPUs (AMD EPYC)."]}